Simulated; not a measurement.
{"formula": "Mg2SbN3", "space_group": "Cmc2_1", "property": "lattice thermal conductivity", "of": {"temperature_K": 600}, "method": {"name": "the phonons' Boltzmann equation with three-phonon, four-phonon and isotope scattering, and wave-like tunnelling between branches, on forces from r²SCAN", "program": "The DFT code, phono3py 4.13 and FourPhonon 1.3, with our own scripts for the force constants", "known_error": "In our test of r²SCAN near 300 K on 44 crystals that are bonded in three dimensions, it lay typically 13% above single crystals' measured values and 50% above polycrystals', and one in ten was off by a factor of 2."}, "notes": ["The crystal is taken as perfectly ordered, and any mixing of its elements on one kind of site, as in a solid solution, would usually lower the conductivity, and greatly if their masses differ widely.", "The conductivity is a mean over directions, for the perfect lattice as it is at 0 K, whether or not that survives to this temperature.", "The force constants were fitted to the forces in 118 randomly displaced supercells, with Born charges found by perturbation theory with r²SCAN.", "The strongest bonds set the cubic forces' share, which says little of a loosely held atom.", "The carriers' medians are weighted by the heat that each mode carries, and that of the free path needn't be the product of the other two. These medians follow whichever modes still carry the heat, so more scattering can raise them.", "Branches are counted from the lowest at each wavevector.", "The phonons' mesh has 810 wavevectors, and a listed mode's share of the heat is that of all its equivalent wavevectors together. The modes nearest Γ also stand for the longer waves that the mesh misses, so their shares, and those of the lowest frequencies, depend on the mesh.", "Tunnelling between branches is in the conductivity, and is left out of the shares of the heat and of the medians.", "The grains' walls are taken to scatter every phonon. The values by axis within one grain have the bulk crystal's tunnelling.", "An element's sites are numbered in the order in which the structure lists them.", "Wavevectors q are in the reciprocal axes of the conventional cell.", "The values leave out spin–orbit coupling.", "The remaining notes are on the crystal's structure and ground state.", "The gap in r²SCAN is typically 20 to 30% too narrow, by our tests."], "values": {"conductivity_W_per_m_K": 18, "conductivity_by_axis_W_per_m_K": {"a": 17, "b": 17, "c": 21}, "isotopically_pure_conductivity_W_per_m_K": 19, "conductivity_in_100_nm_grains_W_per_m_K": 9.4, "conductivity_by_axis_within_one_100_nm_grain_W_per_m_K": {"a": 7.6, "b": 8.3, "c": 12}, "frequency_below_which_heat_is_carried_in_100_nm_grains_cm-1": {"50%": 104, "90%": 277}, "percent_of_heat_by_the_lowest_three_branches_in_100_nm_grains": 63, "lattice_thermal_diffusivity_mm2_per_s": 6.6, "isochoric_heat_capacity_MJ_per_m3_K": 2.8, "heat_carriers": {"median_free_path_nm": 100, "median_speed_km_per_s": 3.7, "median_lifetime_ps": 26, "percent_of_heat_capacity_that_carries_half_the_heat": 0.74}, "frequency_below_which_heat_is_carried_cm-1": {"50%": 72, "90%": 229}, "percent_of_heat_by_frequency_cm-1": {"0 to 50": 31, "50 to 100": 39, "100 to 150": 11, "150 to 200": 5, "200 to 250": 5, "250 to 300": 4, "over 300": 3}, "percent_of_heat_by_branch": {"1": 31, "2": 29, "3": 20, "4": 1, "5": 2, "6": 1, "7 to 36": 15}, "modes_that_carry_the_most_heat": [{"branch": 1, "at": "q = (1/5, 0, 0)", "equivalent_wavevectors": 2, "frequency_cm-1": 25, "speed_km_per_s": 3.8, "lifetime_ps": 280, "percent_of_heat": 2.7}, {"branch": 3, "at": "q = (1/5, 0, 0)", "equivalent_wavevectors": 2, "frequency_cm-1": 46, "speed_km_per_s": 6.9, "lifetime_ps": 74, "percent_of_heat": 2.3}, {"branch": 3, "at": "q = (0, 1/9, 0)", "equivalent_wavevectors": 2, "frequency_cm-1": 43, "speed_km_per_s": 6.7, "lifetime_ps": 75, "percent_of_heat": 2.1}, {"branch": 2, "at": "q = (0, 1/9, 0)", "equivalent_wavevectors": 2, "frequency_cm-1": 25, "speed_km_per_s": 4.0, "lifetime_ps": 200, "percent_of_heat": 1.9}, {"branch": 2, "at": "q = (1/5, 1/9, 1/9)", "equivalent_wavevectors": 8, "frequency_cm-1": 44, "speed_km_per_s": 3.8, "lifetime_ps": 68, "percent_of_heat": 1.9}, {"branch": 1, "at": "q = (0, 1/9, 0)", "equivalent_wavevectors": 2, "frequency_cm-1": 24, "speed_km_per_s": 3.7, "lifetime_ps": 220, "percent_of_heat": 1.9}, {"branch": 2, "at": "q = (0, 0, 1/9)", "equivalent_wavevectors": 2, "frequency_cm-1": 27, "speed_km_per_s": 3.9, "lifetime_ps": 180, "percent_of_heat": 1.9}, {"branch": 3, "at": "q = (0, 0, 1/9)", "equivalent_wavevectors": 2, "frequency_cm-1": 49, "speed_km_per_s": 6.9, "lifetime_ps": 55, "percent_of_heat": 1.8}], "heat_capacity_weighted_anharmonic_linewidth_percent_of_frequency": 1.2, "cubic_forces_at_classical_thermal_displacements_percent_of_harmonic": 22, "four_phonon_percent_of_heat_carrying_phonons_scattering": 6, "tunnelling_percent_of_conductivity": 1}, "structure": {"cell": {"a": 10.257, "b": 5.897, "c": 5.357}, "sites": [["Mg", "8b", 0.1703, 0.1622, 0], ["Sb", "4a", 0, 0.3244, 0.4942], ["N", "4a", 0, 0.347, 0.8752], ["N", "8b", 0.1606, 0.1745, 0.3893]], "relaxed_in": "r²SCAN", "starting_structure": "a calculated one from the Materials Project"}, "ground_state": {"method": "r²SCAN", "program": "dft", "energy_above_hull_meV_per_atom": 0, "magnetic_order": "none"}, "notes_on_the_results": {"notes": ["The conductivity would be 6% higher without four-phonon scattering, and 2% lower in the relaxation-time approximation.", "Our own correction for the longest sound waves, which phono3py's mesh samples poorly, gives 14% of the conductivity.", "By the fitted force constants, the lowest optical mode at Γ is 140 cm⁻¹, moving the atoms mostly along a, with 73% of its kinetic energy on Sb, 14% on N (12% on N2) and 13% on Mg; and the lowest mode of the waves that double the cell, at the zone-boundary point q = (1, 0, 0), is 101 cm⁻¹, moving the atoms mostly along c, with 81% of its kinetic energy on Sb and 11% on N.", "A separate calculation of its harmonic spectrum, by frozen waves, found no imaginary mode at its own wavevectors.", "The remaining notes are on the crystal's structure and ground state.", "An estimate puts this formula's other structure higher. It rests on a stored DFT result in the DFT code's r²SCAN+rVV10, shifted by a fit to the scale of the DFT code's r²SCAN. Only the shift depends on a structure that a learned potential relaxed."]}, "run_times": {"this_property": ["Drawing of randomly displaced supercells: 2 s on 4 vCPUs (AMD EPYC).", "r²SCAN single point, 84 runs: from 8 s (48 atoms, 9 k-points) to 19 s (60 atoms, 16 k-points) on 16 vCPUs, summing to 16 min.", "r²SCAN single point, 38 runs: from 13 s (36 atoms, 9 k-points) to 22 s (48 atoms, 2×2×2 k-mesh) on 4 vCPUs (AMD EPYC), summing to 11 min.", "r²SCAN DFPT permittivity and Born charges with their ground state (12 atoms, 96 k-points, further k-points of its own for the field's response): 35 s on 16 vCPUs (AMD EPYC).", "phono3py and FourPhonon, phonon Boltzmann transport with three-phonon scattering and randomly sampled four-phonon processes, after a fit of force constants to given forces (12 atoms, 810 three-phonon q-points): 3.5 min on 16 vCPUs (AMD EPYC).", "Together these used 6.1 vCPU-hours."]}}